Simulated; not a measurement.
{"material": "amorphous La₅₅Al₄₀Ta₅ oxide", "nominal_atomic_percent": {"Al": 15.69, "La": 21.57, "O": 60.78, "Ta": 1.96}, "how_its_cells_were_made": "The learned potential PET-MAD-S 1.6 cooled 6 melts of about 102 atoms (starting temperature 3500 to 4300 K) at 77 to 94 K/ps, with its pressure corrected to DFT's, to 45% of their starting temperature, and then to 300 K in a few ps. VASP, in r²SCAN+rVV10 without spin, then relaxed each glass's atoms and volume at 0 K. Springs kept the hot anions from pairing. So fast a quench leaves more disorder than a real glass has, and the composition may really crystallise or unmix.", "cell": "Number 5 of 6. One cell's values scatter about the glass's.", "atoms_in_the_cell": {"Al": 16, "La": 22, "O": 62, "Ta": 2}, "structure": {"method": "A learned potential's quench, last relaxed in r²SCAN+rVV10 by our DFT code.", "cubic_cell_side_angstrom": 11.523, "positions_angstrom": {"Al": [[2.97, 3.77, 5.41], [3.46, 0.17, 11.01], [3.92, 5.75, 7.06], [8.75, 5.82, 10.0], [10.34, 1.22, 5.31], [7.37, 2.27, 2.41], [11.05, 0.47, 2.32], [5.57, 2.0, 5.88], [5.21, 9.53, 10.05], [8.1, 10.9, 1.9], [8.61, 3.42, 5.26], [1.65, 9.91, 3.51], [10.13, 9.1, 2.71], [4.1, 9.7, 1.55], [5.87, 5.27, 9.76], [1.72, 0.73, 5.65]], "La": [[6.54, 7.58, 1.16], [1.41, 2.95, 0.06], [3.1, 7.0, 10.1], [8.89, 9.48, 10.49], [0.53, 3.64, 3.49], [3.9, 1.41, 3.11], [4.35, 4.47, 0.94], [0.78, 6.82, 5.59], [3.03, 9.49, 6.98], [6.58, 10.24, 4.66], [10.93, 3.77, 8.14], [6.13, 1.54, 11.25], [6.22, 4.78, 4.16], [6.51, 7.89, 7.52], [4.0, 7.48, 4.22], [3.46, 2.26, 8.55], [9.22, 4.84, 1.62], [0.28, 0.05, 8.57], [9.72, 1.74, 10.95], [0.71, 9.94, 0.28], [9.73, 9.61, 6.05], [7.75, 0.76, 7.74]], "O": [[1.96, 8.62, 4.63], [1.0, 2.45, 9.2], [8.25, 5.1, 5.59], [10.06, 7.13, 6.48], [5.63, 3.63, 10.34], [10.56, 5.42, 4.03], [11.5, 10.31, 2.94], [8.91, 0.3, 5.59], [7.83, 8.0, 5.34], [5.26, 6.23, 11.15], [9.53, 0.28, 1.46], [5.09, 6.07, 2.58], [7.42, 10.08, 7.01], [5.14, 5.97, 5.8], [7.33, 5.79, 8.98], [6.94, 0.58, 2.45], [2.08, 11.05, 10.22], [5.41, 1.65, 7.58], [2.88, 7.09, 6.77], [2.44, 9.36, 2.04], [7.36, 9.84, 0.75], [0.89, 8.24, 9.91], [0.42, 6.08, 8.04], [8.02, 6.37, 3.12], [0.66, 8.82, 7.11], [4.02, 11.42, 1.17], [9.72, 4.32, 10.01], [2.62, 3.16, 2.17], [10.42, 8.05, 4.08], [5.18, 9.11, 2.8], [1.92, 2.39, 5.14], [4.29, 8.76, 8.75], [0.72, 0.83, 1.12], [2.53, 5.06, 11.17], [0.07, 0.26, 6.07], [2.23, 5.12, 4.57], [5.72, 2.97, 2.32], [5.27, 0.6, 4.89], [10.1, 9.54, 8.33], [7.86, 0.64, 10.14], [10.17, 2.92, 5.84], [4.55, 3.16, 4.98], [10.95, 1.5, 3.69], [10.26, 8.78, 1.01], [4.97, 8.93, 5.78], [9.93, 1.62, 8.47], [6.77, 8.81, 9.72], [4.93, 11.26, 10.1], [4.42, 8.87, 0.02], [7.2, 2.62, 5.89], [8.2, 6.22, 0.12], [4.63, 5.86, 8.63], [8.29, 3.29, 3.51], [3.1, 4.17, 7.1], [3.55, 1.93, 10.95], [2.32, 11.34, 4.27], [11.13, 3.64, 1.35], [9.69, 7.24, 9.53], [10.68, 11.1, 10.51], [8.04, 2.74, 0.84], [2.49, 0.43, 7.2], [8.63, 9.88, 3.24]], "Ta": [[9.09, 6.64, 4.77], [11.24, 7.79, 8.51]]}}, "density": {"method": "The volume that VASP's r²SCAN+rVV10 gave after the learned potential's quench.", "known_error": "It was 4% from the measured density (root mean square) in 45 oxide glasses and dense films.", "g_per_cm3": 5.25}, "thermal_conductivity": {"method": "Calculated by the harmonic theory of Allen and Feldman, in r²SCAN+rVV10 without spin, by our plane-wave PAW DFT code. That relaxed the cell's atoms again at its volume, to 0.003 eV/Å, and found its force constants by perturbation theory, at 500 eV and Γ. They were interpolated to 4×4×4 wavevectors, with the long-ranged forces of the Born charges. A mode's diffusivity sums its couplings to the others by the heat flux, and we gave that sum's delta function a Gaussian's standard deviation of 1 meV, which is four spacings of the lower half of the modes. The modes have Bose–Einstein statistics, and the structure is frozen at every temperature. Anharmonicity, the long free paths of sound waves, any electrons' heat and a film's interfaces are left out.", "known_error": "It usually reads low, and it failed its check on films. For about 55 bulk oxide glasses at room temperature, it gave a median 0.8 of the measured value, and 0.65 to 1.1 for eight in ten. About a quarter of those were measured as diffusivities, which we multiplied by our own heat capacities. For 19 oxide and nitride films the median was 0.8 too, but that range was 0.5 to 1.6, and it predicted the changes between one laboratory's films no better than assuming none. In–Zn and In–Ga–Zn oxides read 0.45 to 0.75, and no oxide of Hf or Zr could be checked. Other temperatures are nearly unchecked, and the cold values can be much lower still, as Si₃N₄'s was at 100 K.", "at_300_k_w_per_m_k": 0.747, "along_x_y_and_z_at_300_k_w_per_m_k": [0.802, 0.684, 0.754], "by_temperature_w_per_m_k": {"100 K": 0.389, "150 K": 0.533, "200 K": 0.632, "250 K": 0.7, "300 K": 0.747, "400 K": 0.805, "500 K": 0.837, "600 K": 0.856}}, "dielectric_response": {"method": "Perturbation theory in r²SCAN+rVV10 by our DFT code, on a shifted 2×2×2 mesh, with the ions' part from the harmonic modes at Γ. One soft mode can dominate that part in a cell.", "known_error": "These weren't themselves checked against measurements. In 356 oxide cells both constants were a median 2% above those of a method in VASP, whose static constant erred by about 25% against measured oxides. That one was 1.6 to 1.8 times too high for five of nine films with much La or Zr, and only 0.4 to 0.6 of the four highest measured constants, those of Nb₂O₅, SrTa₂O₆, LaLuO₃ and a bismuth borate.", "electronic_dielectric_constant": 3.64, "static_dielectric_constant": 18.6, "mean_born_charges_e": {"Al": 2.67, "La": 4.0, "O": -2.29, "Ta": 5.65}}, "run_times": ["r²SCAN+rVV10 relaxation, perturbation theory with a field and Allen–Feldman sums in our DFT code (102 atoms): 533 s on 16 vCPUs (AMD EPYC)."]}